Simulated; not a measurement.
{"formula": "Mn7SiO12", "space_group": "I4_1/acd", "property": "a calculation that gave no result", "of": "relaxed structure and ground state", "method": {"name": "BEEF-vdW", "program": "VASP 6.6.1", "in_general": "The crystal is relaxed with density functional theory in VASP, a plane-wave PAW code, using BEEF-vdW, a nonlocal van der Waals functional that was trained on molecules, solids and surfaces, with spin. DFT starts from a learned potential's guess (PET-MAD or PET-OMat) where that lies near the starting structure, and from the starting structure too where the guess goes far. A few collinear magnetic orders are tried wherever a moment survives, and the relaxation keeps the starting symmetry unless such an order lowers it. All this is at 0 K, for perfectly ordered crystals, without zero-point energy, spin–orbit coupling or a Hubbard U. VASP gives the energies, forces and stresses, and our own optimiser moves the atoms and the cell, with the stress corrected for the finite cutoff."}, "notes": ["Its times may leave out other runs that it had begun."], "structure": {"relaxed_in": null, "starting_structure": "a measured one from the Crystallography Open Database", "before_relaxation": {"space_group": "I4_1/acd", "origin_choice": 2, "cell": {"a": 9.427, "c": 18.695}, "sites": [["Mn", "8b", 0, 0.25, 0.125], ["Mn", "16c", 0, 0, 0], ["Mn", "16e", 0.0337, 0, 0.25], ["Mn", "16f", 0.2326, 0.4826, 0.125], ["Si", "8a", 0, 0.25, 0.375], ["O", "32g", 0.078, 0.134, 0.9254], ["O", "32g", 0.105, 0.1003, 0.6961], ["O", "32g", 0.1452, 0.0734, 0.0568]]}}, "notes_on_the_results": {"notes": ["It was stopped before it finished."]}, "run_times": {"this_calculation": ["The learned potential PET-OMat, first guess at the structure, which DFT may not use (80 atoms): 14 s on 4 vCPUs (AMD EPYC).", "VASP, BEEF-vdW single point, 19 runs (80 atoms, spin-polarised): from 21 min (9 k-points, light settings) to 91 min (4×4×4 k-mesh) on 32 vCPUs, summing to 13 h.", "The learned potential PET-OMat, finite-difference Hessian to precondition DFT's relaxation, 3 runs (80 atoms): 19 to 35 s each on 4 vCPUs (AMD EPYC), summing to 73 s.", "VASP, BEEF-vdW relaxation, 3 runs (80 atoms, 16 k-points, spin-polarised): from 1.9 h (4 steps) to 2.5 h (5 steps) on 32 vCPUs (AMD EPYC), summing to 6.9 h.", "VASP, BEEF-vdW single point with band energies, unfinished (80 atoms, 32 k-points, spin-polarised): 10 h on 32 vCPUs (AMD EPYC).", "Together these used 944 vCPU-hours."]}}